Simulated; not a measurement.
{"formula": "Na2Cu(SO4)2·6H2O", "space_group": "P2_1/c", "property": "magnetic ground state among collinear orders", "method": {"name": "r²SCAN+U (U = 3 eV on Cu)", "program": "dft", "known_error": "It can choose the wrong order, or give one to a crystal that really has none, and on three antiferromagnets of divalent Cu in our tests, r²SCAN with a U made the strongest coupling 1.3 to 1.9 times the measured one. Its competing phases and elements may have used any of our builds. Put on one zero, their energies agreed within 0.13 meV per atom in nine of ten, but about one magnetic run in fifty ended in another state."}, "notes": ["The moments are spins alone, and a site's is that within a sphere whose radius is about 0.4 of its atom's shortest bond.", "In our tests on ten oxides and oxychlorides of divalent Cu, the gap in r²SCAN with a U missed measured ones by 0.4 eV on average, and was from 1.0 too narrow to 0.4 too wide."], "caution": "Some of these results are doubtful; see the notes after them.", "structure": {"cell": {"a": 5.815, "b": 12.223, "c": 8.718, "beta": 105.47}, "sites": [["Na", "4e", 0.3501, 0.1402, 0.6627], ["Cu", "2a", 0, 0, 0], ["H", "4e", 0.0553, 0.2056, 0.8689], ["H", "4e", 0.07, 0.6287, 0.7686], ["H", "4e", 0.1002, 0.1078, 0.2686], ["H", "4e", 0.3211, 0.646, 0.5401], ["H", "4e", 0.3362, 0.0745, 0.224], ["H", "4e", 0.3351, 0.5648, 0.3976], ["S", "4e", 0.2636, 0.6401, 0.0856], ["O", "4e", 0.0021, 0.6525, 0.0653], ["O", "4e", 0.0734, 0.1351, 0.8213], ["O", "4e", 0.1694, 0.0971, 0.1786], ["O", "4e", 0.31, 0.6114, 0.9326], ["O", "4e", 0.303, 0.569, 0.5027], ["O", "4e", 0.3569, 0.552, 0.2043], ["O", "4e", 0.3872, 0.7433, 0.1475]], "relaxed_in": "r²SCAN+U (U = 3 eV on Cu)", "starting_structure": "a calculated one from the Materials Project"}, "values": {"magnetic_order": "ferromagnetic", "kind_of_order_is_decided_in_this_method": false, "net_moment_μB_per_formula_unit": 1.0, "magnetisation_T": 0.039, "site_moments_μB": {"Cu": 0.78}}, "ground_state": {"method": "r²SCAN+U", "program": "dft", "energy_above_hull_meV_per_atom": 4}, "notes_on_the_results": {"notes": ["The lowest orders that were compared lie within 1 meV per magnetic atom of each other, so in this method the crystal would order only below about 10 K, if at all, unless other pairs of spins couple more strongly.", "The crystal's relaxation moved far from the starting structure.", "The magnetic order is undecided, since the lowest states are too close to rank with confidence. One of them has opposed spins and no net moment, and the values are for another.", "This is the lowest state found from seven collinear starts. With the full k-points, and relaxed only where that promised a gain, the best other state, in which the share of Cu–Cu pairs that are opposed is none at 5.82 Å and all at 7.51 Å, lies within 0.1 meV per Cu of it.", "The electrons with a U may settle in several states, and this is the lowest that a search found in this cell."]}}